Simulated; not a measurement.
{"formula": "Y0.25Sc0.75VO4", "space_group": "I4_1/a", "property": "random alloy", "of": {"alloy": "Y1-xScxVO4", "x": 0.75}, "method": {"name": "r²SCAN on a special quasirandom cell of 120 atoms, at 0 K and without the entropy of mixing; the gap is HSE06's without spin–orbit coupling, self-consistent on one k-point, plus what a dense mesh adds in the end members, and with degenerate band edges averaged", "program": "The DFT code, and icet 4.0 for the arrangement", "known_error": "In our tests on 35 oxides of early transition metals to which it gave over 4 eV, HSE06's gap was always wider than the measured one, mostly an edge of absorption, by 1.0 eV on average; in 15 alloys, mostly of tetrahedral semiconductors, its bowing was 0.2 eV off on average."}, "notes": ["A point with no name holds a band edge of an end member, and in the alloy may lie on a valley's slope.", "In our tests two codes' mixing energies differed by up to 1.3 meV per atom, which here would be 0.04 eV in the interaction parameter.", "The distances are means over each shared site's 8 nearest atoms.", "The formation energy is relative to hcp Sc (ferromagnetic in r²SCAN, unlike the real metal; the moments lower that metal by about 40 meV per Sc atom), hcp Y (ferromagnetic in r²SCAN, unlike the real metal; the moments lower that metal by about 40 meV per Y atom), bcc V and O₂ molecules.", "Coordinates of k are in the reciprocal axes of the conventional cell."], "structure": {"origin_choice": 2, "cell": {"a": 4.893, "c": 10.783}, "sites": [[{"Y": 0.25, "Sc": 0.75}, "4a", 0, 0.25, 0.125], ["V", "4b", 0, 0.25, 0.625], ["O", "16f", 0.1579, 0.009, 0.2935]], "relaxed_in": "r²SCAN", "starting_structure": "one between the relaxed YVO4 and ScVO4, both begun in the structure of YVO4, which is a calculated one from the Materials Project"}, "values": {"band_gap_eV": 4.06, "band_gap_with_spin_orbit_eV": 4.06, "gap_type": "direct", "valence_top_at": "Γ", "conduction_bottom_at": "Γ", "gaps_to_the_conduction_edge_at_other_points_eV": {"near k = (0.55, 0.38, 0)": 4.14, "near k = (0.01, 0.27, 1)": 4.31}, "bowing_at_this_x_eV": 0.11, "end_members_gaps_in_this_structure_eV": {"YVO4": 4.4, "ScVO4": 3.98}, "mixing_energy_meV_per_atom": 7.4, "interaction_parameter_eV_per_shared_site": 0.235, "formation_energy_eV_per_atom": -3.146, "density_g_per_cm3": 4.4, "volume_Å3_per_atom": 10.76, "volume_above_vegards_law_percent": 0.1, "mean_nearest_neighbour_distances_Å": {"Y–O": 2.33, "Sc–O": 2.24}}, "ground_state": {"method": "r²SCAN", "program": "dft", "energy_above_hull_meV_per_atom": 31}, "notes_on_the_results": {"notes": ["Among measured and predicted phases the hull is of ScVO4 (I4_1/amd) and YVO4 (I4_1/amd), and lies 24 meV per atom below the end members in this structure, from which the mixing energy is taken.", "The structure is the supercell's average, in YVO4's symmetry, and the atoms lie up to 0.14 Å from its sites. A learned potential took the relaxation's first steps, and DFT finished it."]}, "run_times": {"this_property": ["r²SCAN single point, 2 runs (12 atoms): 14 s (75 k-points, spin-polarised) and 16 s (256 k-points) on 4 vCPUs.", "r²SCAN relaxation (12 atoms, 75 k-points, 6 steps): 10 s on 4 vCPUs (AMD EPYC).", "r²SCAN single point with band energies, 2 runs (12 atoms, 75 k-points): 7 s (bands at 3 k-points) and 11 s (bands at 80 k-points) on 4 vCPUs (Intel Xeon 6975P-C).", "The learned potential PET-OMat, first guess at the structure, which DFT may not use (12 atoms): 9 s on 4 vCPUs (AMD EPYC).", "r²SCAN single point, 4 runs (12 atoms): from 4 s (75 k-points, spin-polarised) to 5 s (288 k-points) on 4 vCPUs (AMD EPYC), summing to 17 s.", "r²SCAN relaxation (12 atoms, 75 k-points, 6 steps): 6 s on 4 vCPUs (AMD EPYC).", "r²SCAN relaxation (120 atoms, 2×2×2 k-mesh, 4 steps): 56 s on 16 vCPUs (AMD EPYC).", "r²SCAN single point with band energies, 4 runs (12 atoms): from 3 s (75 k-points, bands at 3 k-points) to 6 s (75 k-points, bands at 80 k-points) on 4 vCPUs (AMD EPYC), summing to 15 s.", "r²SCAN single point with band energies (120 atoms, 1 k-point, bands at 9 k-points): 53 s on 16 vCPUs (AMD EPYC).", "The learned potential PET-MAD, relaxations of the shaken end members, with the choice of their supercell (120 atoms): 67 s on 4 vCPUs (AMD EPYC).", "HSE06 single point with band energies, 4 runs (12 atoms, bands at 3 k-points): from 11 s (32 k-points) to 16 s (10 k-points) on 16 vCPUs (AMD EPYC), summing to 54 s.", "icet and the learned potential PET-MAD, search for a special quasirandom structure, and its relaxation to start DFT from (120 atoms): 74 s on 4 vCPUs (AMD EPYC).", "r²SCAN+SOC single point with band energies, 2 runs (12 atoms, 10 k-points, bands at 3 k-points): 5 s each on 4 vCPUs (AMD EPYC).", "HSE06 single point with unfolded bands (120 atoms, 1 k-point, bands at 3 k-points): 26 min on 16 vCPUs (AMD EPYC).", "Together these used 8.0 vCPU-hours.", "Its runs, timed or not, include those on its pure end members."]}}